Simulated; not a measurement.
{"formula": "CaSiN2", "space_group": "Pbca", "property": "the band gap in LAK, TASK, mTASK or HLE17, semilocal stand-ins for a hybrid", "method": {"name": "a meta-GGA made for gaps, starting from the crystal as relaxed in r²SCAN", "program": "VASP 6.6.1", "settings": {"functional": "mTASK"}, "run_in": "mTASK", "in_general": "Each meta-GGA is self-consistent on the ground state's structure and magnetic order, without spin–orbit coupling. Against measured gaps, our mean signed errors for s–p semiconductors and for insulators over 4.5 eV were: TASK +0.1 and −0.5 eV, mTASK +0.4 and +0.5, LAK −0.2 and −2.4, HLE17 −0.3 and −1.7, and r²SCAN −0.6 and −2.5. All were low for oxides with empty d shells, and TASK averaged −0.7 in oxides and fluorides. VASP gives the levels, and our own scripts find the band edges. Any check in GPAW calls Libxc through a wrapper of our own for LAK and HLE17, and makes some of its PAW files afresh."}, "structure": {"cell": {"a": 5.121, "b": 10.196, "c": 14.788}, "sites": [["Ca", "8c", 0.1521, 0.2257, 0.1875], ["Ca", "8c", 0.241, 0.509, 0.5651], ["Si", "8c", 0.1837, 0.23, 0.4373], ["Si", "8c", 0.2272, 0.5163, 0.812], ["N", "8c", 0.0949, 0.5232, 0.2156], ["N", "8c", 0.1486, 0.7231, 0.0354], ["N", "8c", 0.1953, 0.5732, 0.4091], ["N", "8c", 0.2234, 0.1799, 0.8382]], "relaxed_in": "r²SCAN", "starting_structure": "a measured one from the Crystallography Open Database"}, "values": {"band_gap_in_mTASK_in_eV": 5.37, "excess_of_the_least_direct_gap_over_the_band_gap_in_mTASK_in_eV": 0}, "notes_on_the_results": {"notes": ["Band gap in mTASK, by VASP, on the structure that r²SCAN gave: 5.37 eV, direct, at a point near k = (0.06, 0, 0). Here k is in the reciprocal axes of the conventional cell.", "Band gap in r²SCAN itself, by our DFT code in the ground state: 4.01 eV, direct, at Γ."]}, "run_times": {"this_calculation": ["VASP, mTASK ground state and band-edge search (64 atoms, 16 k-points): 49 min on 16 vCPUs (Intel Xeon)."]}}